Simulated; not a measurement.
{"formula": "GaN", "space_group": "P6_3mc", "property": "a dopant's or impurity's charge states, levels and formation energy", "of": {"defect": "Ir on Ga's site"}, "series": ["Guests on Ga's site in GaN (P6_3mc)", "Ir on Ga's site in different crystals"], "results": {"r²SCAN": {"method": {"name": "r²SCAN supercell at one k-point, searched from several starting structures in PBEsol, corrected for its size, and set against HSE06's band edges, with the energies of the states that are stable or nearly so from a larger supercell of 140 atoms", "program": "VASP 6.6.1 for the supercells and the alignment of the band edges, and our DFT code for the host's permittivities, gap in HSE06 and competing phases, with our own scripts for the search, the relaxations and the size correction", "known_error": "As it's run here, against 33 measured levels of 4d and 5d metals on a site (21 in Si or Ge), this method was 0.18 eV off on average, or 14% of the gap (35% at worst), and mostly too high, where guessing mid-gap is 26% off. Any that it didn't find in the gap (5) count as at its edge. That passed our mark. The tests of the method as it's run here weren't blind: the calculation, and our rules for which values count, were refined after results on those cases had been seen, though nothing was fitted to them. Formation energies were checked only for 8 interstitial 3d metals in Si, and were 0.43 eV (16%) from measured ones on average, and mostly too low.", "formation_energies": "They are VASP's, all lowered by 0.08 eV, which is our DFT code's difference from it on single points at a charge of +1, each with its own elements. That is because VASP's PAW files here are lighter."}, "values": {"host_band_gap_in_HSE06_eV": 3.21, "stable_charges": [2, 1, 0, -1], "transition_levels": [{"charges": "+2/+1", "above_valence_band_eV": 1.45, "below_conduction_band_eV": 1.77}, {"charges": "+1/0", "above_valence_band_eV": 2.03, "below_conduction_band_eV": 1.19}, {"charges": "0/-1", "above_valence_band_eV": 2.64, "below_conduction_band_eV": 0.57}], "formation_energy_with_fermi_level_at_valence_band_top_eV": {"+3": 3.33, "+2": 3.02, "+1": 4.46, "0": 6.49, "-1": 9.13, "-2": 12.79}, "formation_energy_with_fermi_level_in_mid_gap_eV": 6.07, "growth_for_these_energies": {"favours_the_defect": "most", "chemical_potentials_from_elements_at_0_K_eV": {"Ir": -0.98, "Ga": -0.27}, "in_equilibrium_with": ["N₂ gas at 1000 K and 1 bar", "solid Ir₄Ga₉ (structure by analogy)"]}, "unpaired_electrons": {"+2": 0, "+1": 1, "0": 2, "-1": 3}, "capture_of_a_carrier": {"charge_before": 2, "captures": "electron", "zero_phonon_line_eV": 1.77, "relaxation_energy_eV": 0.54, "mean_phonon_energy_meV": 73, "huang_rhys_factor": 7.4, "classical_barrier_to_nonradiative_capture_eV": 0.7, "emission_peak_if_radiative_eV": 1.23, "emission_width_at_300_K_eV": 0.5}}, "bader_charges": {"method": "Bader's partition of r²SCAN's density in our DFT code, on VASP's structures and spins, in units of e. They are usually much smaller than formal charges.", "by_the_cell's_charge": {"+2": {"guest": 1.32, "atom_that_it_replaces": 1.67, "nearest_neighbours": [{"element": "N", "count": 4, "mean_charge": -1.34, "in_the_perfect_crystal": -1.67}]}, "+1": {"guest": 1.11, "atom_that_it_replaces": 1.67, "nearest_neighbours": [{"element": "N", "count": 4, "mean_charge": -1.42, "in_the_perfect_crystal": -1.67}]}, "0": {"guest": 0.87, "atom_that_it_replaces": 1.67, "nearest_neighbours": [{"element": "N", "count": 4, "mean_charge": -1.49, "in_the_perfect_crystal": -1.67}]}, "−1": {"guest": 0.59, "atom_that_it_replaces": 1.67, "nearest_neighbours": [{"element": "N", "count": 4, "mean_charge": -1.56, "in_the_perfect_crystal": -1.67}]}}}, "second_code": {"method": "Our DFT code repeated the stable states in r²SCAN as single points on VASP's structures and spins, with its own PAW files and its own energies of the elements. It then searched each for a lower electronic state, with the spin free and the atoms held. The structures, the band edges, any change in a larger supercell and any hydrogen-like estimate are taken from the first calculation, so those aren't checked.", "levels_above_valence_band": {"(+2/+1)": {"VASP_eV": 1.45, "dft_eV": 1.5, "difference_as_percent_of_the_gap": 1.8}, "(+1/0)": {"VASP_eV": 2.03, "dft_eV": 2.06, "difference_as_percent_of_the_gap": 0.9}, "(0/−1)": {"VASP_eV": 2.64, "dft_eV": 2.64, "difference_as_percent_of_the_gap": 0.0}}, "formation_energy_from_the_elements_in_mid_gap": {"VASP_eV": 5.44, "dft_eV": 5.36, "difference_as_percent": -1.4}, "search_by_charge": {"+2": "It found no state more than 0.05 eV lower.", "+1": "It found no state more than 0.05 eV lower.", "0": "It found no state more than 0.05 eV lower.", "−1": "It found no state more than 0.05 eV lower."}}, "g0w0": {"method": "Our DFT code ran G₀W₀ from r²SCAN, without spin–orbit coupling, on the host's own cell, with a k-mesh of 5×5×3, and on the defect's closed shells, with the supercell's 72 sites and one k-point. A closed shell's quasiparticle gives the level with the atoms held, and our own code corrects that for the cell's size, taking its charge as a point. VASP's energy of the relaxation that follows is added where an electron leaves, and subtracted where one arrives. A level that takes several electrons at once is the mean of its steps. These levels weren't converged in the cell's size or checked against measurements, and a d or f level can depend strongly on the functional from which G₀W₀ starts.", "host's_gap_eV": 3.54, "levels": {"(+2/+1)": {"r²SCAN's_level_as_percent_of_HSE06's_gap": 45, "G₀W₀'s_level_above_its_valence_band_eV": 1.43, "as_percent_of_its_gap": 40, "steps": [{"from_charge": 2, "to_charge": 1, "G₀W₀'s_level_with_the_atoms_held_eV": 1.89, "r²SCAN's_relaxation_energy_eV": 0.54, "change_in_a_larger_supercell_eV": 0.08}]}}}}, "HSE06": {"method": {"name": "HSE06 supercell at one k-point, with the atoms relaxed from where r²SCAN left them after a search in PBEsol, and corrected for its size, with r²SCAN's changes of energy in a larger supercell of 140 atoms", "program": "Our DFT code, after the semilocal runs in VASP 6.6.1, with our own scripts for the search, the relaxations and the size correction", "known_error": "As it's run here, against 33 measured levels of 4d and 5d metals on a site (21 in Si or Ge), this method was 0.12 eV off on average, or 10% of the gap (32% at worst), and mostly too high, where guessing mid-gap is 26% off. Any that it didn't find in the gap (6) count as at its edge. That passed our mark. The tests of the method as it's run here weren't blind: the calculation, and our rules for which values count, were refined after results on those cases had been seen, though nothing was fitted to them."}, "values": {"host_band_gap_eV": 3.21, "stable_charges": [2, 1, 0, -1], "transition_levels": [{"charges": "+2/+1", "above_valence_band_eV": 1.36, "below_conduction_band_eV": 1.85}, {"charges": "+1/0", "above_valence_band_eV": 1.92, "below_conduction_band_eV": 1.29}, {"charges": "0/-1", "above_valence_band_eV": 2.56, "below_conduction_band_eV": 0.65}], "capture_of_a_carrier": {"charge_before": 2, "captures": "electron", "zero_phonon_line_eV": 1.85, "relaxation_energy_eV": 0.63, "mean_phonon_energy_meV": 80, "huang_rhys_factor": 7.9, "classical_barrier_to_nonradiative_capture_eV": 0.59, "emission_peak_if_radiative_eV": 1.22, "emission_width_at_300_K_eV": 0.55}}}, "DD-RSH-CAM": {"method": {"name": "DD-RSH-CAM supercell at one k-point, with the atoms relaxed from where r²SCAN left them after a search in PBEsol, and corrected for its size, with r²SCAN's changes of energy in a larger supercell of 140 atoms", "program": "Our DFT code, after the semilocal runs in VASP 6.6.1, with our own scripts for the search, the relaxations and the size correction", "known_error": "As it's run here, against 31 measured levels of 4d and 5d metals on a site (21 in Si or Ge), this method was 0.17 eV off on average, or 13% of the gap (32% at worst), and mostly too high, where guessing mid-gap is 25% off. Any that it didn't find in the gap (6) count as at its edge. That passed our mark. It gave no value for 2 more. The tests of the method as it's run here weren't blind: the calculation, and our rules for which values count, were refined after results on those cases had been seen, though nothing was fitted to them."}, "values": {"host_band_gap_eV": 3.63, "stable_charges": [2, 1, 0, -1], "transition_levels": [{"charges": "+2/+1", "above_valence_band_eV": 1.68, "below_conduction_band_eV": 1.96}, {"charges": "+1/0", "above_valence_band_eV": 2.23, "below_conduction_band_eV": 1.4}, {"charges": "0/-1", "above_valence_band_eV": 2.8, "below_conduction_band_eV": 0.83}], "capture_of_a_carrier": {"charge_before": 2, "captures": "electron", "zero_phonon_line_eV": 1.96, "relaxation_energy_eV": 0.66, "mean_phonon_energy_meV": 81, "huang_rhys_factor": 8.2, "classical_barrier_to_nonradiative_capture_eV": 0.63, "emission_peak_if_radiative_eV": 1.29, "emission_width_at_300_K_eV": 0.57}}}}, "agreement": "The functionals r²SCAN, HSE06 and DD-RSH-CAM agree that this defect can turn positive (a donor level) or negative (an acceptor level), and that it is stable at a charge of +2, +1, 0 and −1. A level counts here however deep it is, and needn't dope the crystal. Of the levels that can be compared, (0/−1) differs most: r²SCAN, HSE06 and DD-RSH-CAM put it 82%, 80% and 77% of the way up their gaps, and differ by 5% of the gap. These results aren't independent: the hybrids start from r²SCAN's structures and spins, or from each other's, and try no other charge, and r²SCAN takes HSE06's band edges.", "formation_energy_from_the_elements_in_mid_gap": {"about": "The guest comes from its element at 0 K, and any atom that it replaces returns to its own, so no compound limits their chemical potentials. The Fermi level is in the middle of HSE06's gap, and each method has its own lowest charge there. The elements have r²SCAN's structures and magnetic orders in each method, but for weak moments and moves worth under 0.05 eV, and any change that r²SCAN found in a larger supercell is added in each. Unless it's noted otherwise, the r²SCAN and rev-vdW-DF2 values are VASP's, shifted by our DFT code's difference from it on single points in r²SCAN. The HSE06 value comes from the same code and supercells as its levels, with no dispersion forces. The rev-vdW-DF2 value comes from single points in VASP on r²SCAN's structures and spins, at each charge within 0.5 eV of the lowest in r²SCAN. HSE06's and rev-vdW-DF2's formation energies haven't been checked against measurements. HSE06's value rests on elemental Ir, and a hybrid is poorly suited to a metal with partly filled d bands.", "r²SCAN": {"program": "VASP, shifted towards our DFT code", "charge": 1, "energy_eV": 5.36}, "HSE06": {"program": "our DFT code", "charge": 1, "energy_eV": 5.31, "by_charge_with_fermi_level_at_valence_band_top_eV": {"+2": 2.34, "+1": 3.7, "0": 5.63, "−1": 8.19}}, "rev-vdW-DF2": {"program": "VASP, shifted towards our DFT code", "charge": 1, "energy_eV": 5.32}, "agreement": {"on_the_sign": "they agree", "spread_eV": 0.05, "spread_as_percent_of_the_mean_size": 1}}, "explaining_quantities": {"about": "These are for the first supercell, and the charges that came out stable, except those whose energy is only an estimate. Each functional relaxes from the last one's structure, and stops once it's predicted to gain under 8 meV more (16 in r²SCAN, after its first step), so distances may be a few hundredths of an Å off its own minimum, or still the last one's. One k-point can split bonds that should be equal, by as much as 6% for a soft centre in a narrow gap, and so a splitting of that size doesn't show a real distortion. A guest's move off its site may be false too. Orbitals are Kohn–Sham ones at the supercell's one k-point, which misses the band edges, and count from that functional's own valence-band top with no correction for the cell's charge, so they aren't transition levels. The nearest atoms needn't all be bonded.", "host_band_edges_on_r²SCAN's_structure_with_the_mean_potentials_aligned": {"r²SCAN": {"valence_band_top_eV": 0.0, "conduction_band_bottom_eV": 2.33}, "HSE06": {"valence_band_top_eV": -0.56, "conduction_band_bottom_eV": 2.65}}, "host_static_permittivity_in_r²SCAN_principal_values": [9.6, 9.6, 10.6], "r²SCAN": {"moments_and_shares": "within VASP's atomic spheres", "nearest_atoms_of_the_replaced_atom_Å": {"N": [1.95, 1.95, 1.95, 1.95]}, "by_charge": {"+2": {"nearest_atoms_Å": {"N": [1.94, 1.95, 1.95, 1.99]}, "guest_off_its_site_Å": 0.08, "largest_move_of_a_host_atom_Å": 0.08, "the_cell's_moment_μB": 0, "highest_filled_orbital": {"eV": -0.1, "percent_on_the_guest": 37}, "lowest_empty_orbital": {"eV": 1.5, "percent_on_the_guest": 55}}, "+1": {"nearest_atoms_Å": {"N": [2.0, 2.01, 2.02, 2.02]}, "guest_off_its_site_Å": 0.11, "largest_move_of_a_host_atom_Å": 0.14, "the_cell's_moment_μB": 1, "moment_on_the_guest_μB": 0.56, "highest_filled_orbital": {"eV": 1.15, "percent_on_the_guest": 54}, "lowest_empty_orbital": {"eV": 1.88, "percent_on_the_guest": 55}}, "0": {"nearest_atoms_Å": {"N": [2.06, 2.07, 2.08, 2.08]}, "guest_off_its_site_Å": 0.01, "largest_move_of_a_host_atom_Å": 0.17, "the_cell's_moment_μB": 2, "moment_on_the_guest_μB": 1.19, "highest_filled_orbital": {"eV": 1.55, "percent_on_the_guest": 56}, "lowest_empty_orbital": {"eV": 2.14, "percent_on_the_guest": 57}}, "-1": {"nearest_atoms_Å": {"N": [2.09, 2.14, 2.16, 2.16]}, "guest_off_its_site_Å": 0.15, "largest_move_of_a_host_atom_Å": 0.29, "the_cell's_moment_μB": 3, "moment_on_the_guest_μB": 1.8, "highest_filled_orbital": {"eV": 1.83, "percent_on_the_guest": 54}, "lowest_empty_orbital": {"eV": 3.17, "percent_on_the_guest": 52}}}}, "HSE06": {"moments_and_shares": "Hirshfeld's and Voronoi's, in our DFT code", "nearest_atoms_of_the_replaced_atom_Å": {"N": [1.95, 1.95, 1.95, 1.95]}, "by_charge": {"+2": {"nearest_atoms_Å": {"N": [1.91, 1.92, 1.92, 1.96]}, "guest_off_its_site_Å": 0.08, "largest_move_of_a_host_atom_Å": 0.08, "the_cell's_moment_μB": 0, "highest_filled_orbital": {"eV": -0.16, "percent_on_the_guest": 26}, "lowest_empty_orbital": {"eV": 2.5, "percent_on_the_guest": 41}}, "+1": {"nearest_atoms_Å": {"N": [1.97, 1.99, 1.99, 2.0]}, "guest_off_its_site_Å": 0.11, "largest_move_of_a_host_atom_Å": 0.11, "the_cell's_moment_μB": 1, "moment_on_the_guest_μB": 0.58, "highest_filled_orbital": {"eV": 1.16, "percent_on_the_guest": 40}, "lowest_empty_orbital": {"eV": 2.87, "percent_on_the_guest": 44}}, "0": {"nearest_atoms_Å": {"N": [2.03, 2.04, 2.04, 2.05]}, "guest_off_its_site_Å": 0.01, "largest_move_of_a_host_atom_Å": 0.13, "the_cell's_moment_μB": 2, "moment_on_the_guest_μB": 1.23, "highest_filled_orbital": {"eV": 1.55, "percent_on_the_guest": 43}, "lowest_empty_orbital": {"eV": 3.13, "percent_on_the_guest": 46}}, "-1": {"nearest_atoms_Å": {"N": [2.09, 2.11, 2.13, 2.14]}, "guest_off_its_site_Å": 0.11, "largest_move_of_a_host_atom_Å": 0.25, "the_cell's_moment_μB": 3, "moment_on_the_guest_μB": 1.93, "highest_filled_orbital": {"eV": 1.84, "percent_on_the_guest": 43}, "lowest_empty_orbital": {"eV": 4.18, "percent_on_the_guest": 23}}}}, "DD-RSH-CAM": {"moments_and_shares": "Hirshfeld's and Voronoi's, in our DFT code", "nearest_atoms_of_the_replaced_atom_Å": {"N": [1.95, 1.95, 1.95, 1.95]}, "by_charge": {"+2": {"nearest_atoms_Å": {"N": [1.91, 1.91, 1.92, 1.96]}, "guest_off_its_site_Å": 0.08, "largest_move_of_a_host_atom_Å": 0.09, "the_cell's_moment_μB": 0, "highest_filled_orbital": {"eV": -0.22, "percent_on_the_guest": 20}, "lowest_empty_orbital": {"eV": 3.17, "percent_on_the_guest": 41}}, "+1": {"nearest_atoms_Å": {"N": [1.97, 1.99, 1.99, 1.99]}, "guest_off_its_site_Å": 0.1, "largest_move_of_a_host_atom_Å": 0.11, "the_cell's_moment_μB": 1, "moment_on_the_guest_μB": 0.6, "highest_filled_orbital": {"eV": 1.11, "percent_on_the_guest": 38}, "lowest_empty_orbital": {"eV": 3.54, "percent_on_the_guest": 43}}, "0": {"nearest_atoms_Å": {"N": [2.03, 2.04, 2.04, 2.05]}, "guest_off_its_site_Å": 0.01, "largest_move_of_a_host_atom_Å": 0.13, "the_cell's_moment_μB": 2, "moment_on_the_guest_μB": 1.28, "highest_filled_orbital": {"eV": 1.49, "percent_on_the_guest": 40}, "lowest_empty_orbital": {"eV": 3.73, "percent_on_the_guest": 45}}, "-1": {"nearest_atoms_Å": {"N": [2.11, 2.12, 2.14, 2.14]}, "guest_off_its_site_Å": 0.1, "largest_move_of_a_host_atom_Å": 0.25, "the_cell's_moment_μB": 3, "moment_on_the_guest_μB": 2.01, "highest_filled_orbital": {"eV": 1.73, "percent_on_the_guest": 40}, "lowest_empty_orbital": {"eV": 4.79, "percent_on_the_guest": 8}}}}}, "structure": {"host": {"relaxed_in": "r²SCAN", "relaxed_by": "our DFT code", "cell": {"a": 3.184, "c": 5.184}, "sites": [["Ga", "2b", "1/3", "2/3", 0], ["N", "2b", "1/3", "2/3", 0.3768]], "starting_structure": "a calculated one from the Materials Project"}, "defect_in_r²SCAN": {"supercell_vectors_Å": [[9.552, 0.0, 0.0], [4.776, 8.272, 0.0], [0.0, 0.0, 10.369]], "the_16_nearest_atoms_from_the_guest_by_charge_Å": {"+2": [["N", -1.6, -0.93, -0.57], ["N", 1.63, -0.91, -0.57], ["N", 0.03, 1.86, -0.57], ["N", 0.02, 0.01, 1.99], ["N", 0.01, 0.0, -3.14], ["Ga", -1.6, -0.93, -2.6], ["Ga", 0.02, 1.86, -2.59], ["Ga", 1.63, -0.92, -2.59], ["Ga", -3.22, 0.04, 0.11], ["Ga", -1.57, -2.82, 0.11], ["Ga", -1.62, 2.8, 0.1], ["Ga", 1.62, -2.81, 0.1], ["Ga", 1.67, 2.79, 0.11], ["Ga", 3.25, 0.05, 0.11], ["Ga", -1.62, -0.94, 2.68], ["Ga", 0.02, 1.89, 2.68]], "+1": [["N", -1.64, -0.99, -0.56], ["N", -0.07, 1.93, -0.54], ["N", 1.62, -1.06, -0.56], ["N", -0.03, -0.01, 2.02], ["N", -0.03, -0.03, -3.1], ["Ga", -0.05, 1.83, -2.53], ["Ga", 1.58, -0.99, -2.54], ["Ga", -1.64, -0.97, -2.54], ["Ga", 3.18, -0.04, 0.11], ["Ga", 1.59, 2.76, 0.12], ["Ga", -3.23, -0.02, 0.11], ["Ga", -1.68, 2.77, 0.12], ["Ga", -1.61, -2.84, 0.11], ["Ga", 1.56, -2.86, 0.12], ["Ga", 1.57, -0.97, 2.69], ["Ga", -0.04, 1.84, 2.69]], "0": [["N", 1.66, -1.03, -0.65], ["N", -0.06, 1.96, -0.66], ["N", -1.67, -0.96, -0.77], ["N", 0.08, 0.05, 2.07], ["Ga", -1.56, -0.9, 2.58], ["Ga", -1.59, -2.76, -0.03], ["Ga", 3.19, -0.01, 0.0], ["Ga", -3.19, 0.01, -0.03], ["Ga", 1.58, 2.77, 0.0], ["Ga", 1.59, -0.94, -2.61], ["Ga", -0.03, 1.85, -2.61], ["Ga", 1.59, -2.81, 0.01], ["Ga", 1.64, -0.93, 2.62], ["Ga", 0.01, 1.89, 2.62], ["N", 0.0, 0.0, -3.24], ["Ga", -1.64, 2.79, 0.01]], "-1": [["N", -0.05, 0.03, 2.09], ["N", 1.69, -0.98, -0.87], ["N", -1.74, -0.96, -0.85], ["N", -0.04, 1.99, -0.85], ["Ga", 1.56, -0.91, 2.48], ["Ga", -0.05, 1.88, 2.48], ["Ga", -1.66, -0.91, 2.49], ["Ga", 3.14, 0.02, -0.15], ["Ga", 1.55, -2.73, -0.15], ["Ga", -1.63, -2.72, -0.15], ["Ga", 1.55, 2.78, -0.15], ["Ga", -3.22, 0.02, -0.15], ["Ga", -1.63, 2.78, -0.15], ["Ga", 1.56, -0.9, -2.77], ["Ga", -0.04, 1.86, -2.75], ["Ga", -1.64, -0.9, -2.75]]}}}, "notes": {"on all the methods": ["Charges from +4 to −4 were calculated, in a supercell of 72 atoms whose images lie 9.6 Å apart. There, at one mean-value k-point, away from Γ, VASP relaxed 83 defect structures with PBEsol, and then, with r²SCAN, the best at each charge that the defect held. A relaxation stops, often at its first step in the second functional, once it is predicted to gain under 4 meV more in the first or 8 meV in the second (16 after its first step), and that gain is counted. One that runs out of steps may have up to 50 meV left. The size correction (after Kumagai and Oba) uses a static permittivity of 9.6 to 10.6 by axis. Of the structures in PBEsol, 32 began from random distortions, at charges of +3, +2, +1, 0, −1 and −2. Where PBEsol left other forms near the best there, the lowest few were relaxed in r²SCAN too. Last, eight in PBEsol began from the best structure of a nearby charge. That stage found no clearly lower state that is counted.", "An electron that might trap itself beside it wasn't sought.", "Only the nearest neighbours are listed, so longer bonds may be left out.", "Every value leaves out spin–orbit coupling, which in r²SCAN hardly changes the host's gap. It is strong in the 5d shell of Ir, so any level or spin that involves that shell is less sure.", "The host was relaxed with its symmetry kept. On a coarser k-mesh that both codes took, VASP's gap with the supercell's PAW files differs from our DFT code's in HSE06 by −0.009 eV (−0.3%), and in DD-RSH-CAM by −0.003 eV (−0.1%).", "DD-RSH-CAM's share of exact exchange comes from the electronic permittivity in r²SCAN, and wasn't made self-consistent. Fitted to the screening in the random-phase approximation on r²SCAN's bands, its inverse range is 1.44 Å⁻¹.", "The search can still miss a lower structure. In 91 settled defects of a random sample, twelve further random starting structures at each charge that they held lowered the least energy at some Fermi level by over 0.1 eV in 11, in r²SCAN's first supercell. The median of those falls was 0.4 eV (17% of the gap), and the largest 1.9 eV. Counting unstable charges too, 27 of 424 states fell by over 0.1 eV. This record's values include no such further random structures.", "To scale any error here, 0.1 eV is 3.1% of this crystal's gap in HSE06. The tests and other runs of ours that the methods' notes cite mostly used earlier builds of the programs."], "on r²SCAN": ["Aligned by the mean electrostatic potential, HSE06's valence-band top lies 0.56 eV below r²SCAN's, and its conduction-band bottom 0.32 eV above r²SCAN's, whose gap is 2.33 eV with the supercell's settings. Unless it is said below, a deep level stays put while those edges move, so its depth changes by that edge's shift.", "With r²SCAN, VASP also relaxed the states that are stable or nearly so in a larger supercell, of 140 atoms whose images lie 12.2 Å apart, and corrected them likewise. That changed their energies by +0.07 eV at +2, +0.14 eV at +1, +0.04 eV at 0 and −0.01 eV at −1. The results include those changes, while the structures and the relaxation that follows a capture are the first cell's. Any other charge takes the change of the nearest one that was repeated. Counting from the valence-band top, the first cell alone gave (+2/+1) at 1.37 eV; (+1/0) at 2.13 eV; (0/−1) at 2.70 eV. A still larger cell might move (+1/0) and the formation energy by up to as much again, either way.", "At a charge of 0, with two unpaired electrons and 72% of the atoms' spin on one Ir, it has 4 N at 2.07 Å, where Ga had 4 N at 1.95 Å. At a charge of −1, with three unpaired electrons and 73% of the atoms' spin on one Ir, it has 4 N at 2.09 to 2.16 Å, where Ga had 4 N at 1.95 Å. At a charge of +1, with one unpaired electron and 66% of the atoms' spin on one Ir, it has 4 N at 2.01 Å, where Ga had 4 N at 1.95 Å. At a charge of +2, it has 4 N at 1.94 to 1.99 Å, where Ga had 4 N at 1.95 Å.", "At a charge of +2 the defect can capture an electron from the conduction-band bottom, which frees 1.77 eV. The atoms then move, by 1.6 amu^½ Å in mass-weighted distance, and give 0.54 eV to phonons, so the emission peaks at 1.23 eV. Of that relaxation, 0.17 eV is the correction for the cell's size, mostly for the ions' polarisation beyond it. The motion and its forces are only those within the cell. By the forces that set off that motion, the phonons' mean energy is 73 meV, and so the Huang–Rhys factor is 7.4. That makes the band 0.47 eV wide at half its height in the cold, and 0.50 eV at 300 K. The two states' parabolas cross 0.70 eV up, which is the classical barrier to capture without light. Any error in HSE06's gap passes into these energies. Stiff modes rule the phonons' mean energy, so the Huang–Rhys factor is a lower bound. This isn't the light of a transition within Ir's own d or f shells, which wasn't calculated. In our tests of an earlier version of this method in GaN, emission peaks were 0.15 to 0.9 eV too low, or 4 to 26% of its gap.", "Where Ir has a partly filled d or f shell, its levels are less sure, since r²SCAN misplaces such a shell.", "With the Fermi level at the valence-band top, the formation energy is 5.07 eV at a charge of +4, 17.17 eV at −3 and 21.92 eV at −4. By these runs those charges are never stable, and in a larger cell the defect may not keep them.", "N₂ is taken as no richer than at 1000 K and 1 bar, and all else is at 0 K.", "The size correction reaches 1.9 eV in the first supercell, so the energy at a charge of +3 is less sure. HSE06 often makes so wide a gap too narrow, by a few tenths of an eV or, in the widest, by over 2 eV, so levels may lie further from one edge or both than is given, and one just inside the true gap may be missed. The edges' error also passes into the formation energies of charged states, and of those with a shallow or localised carrier.", "The chemical potentials rest on energies at 0 K in r²SCAN, by our DFT code, of the elements, the host and any competing phases, each relaxed within its symmetry and searched for lower magnetic states in small cells. Those phases were picked from lists of known and predicted crystals by earlier calculations and learned potentials' estimates, so one may have been missed. Unmeasured cells that seem to be only the host with a little of the guest weren't counted.", "The potentials depend on a compound of which our lists have no measured structure. If it isn't really so stable, the defect would usually cost less."], "on HSE06": ["Our DFT code then relaxed the perfect cell and eleven of the defect's structures in HSE06, on the same lattice. The perfect cell's atoms hardly moved. The valence-band top and the gap of 3.21 eV are HSE06's by our DFT code for the crystal's own cell, whose atoms were relaxed likewise, but on a k-mesh and with its symmetry kept. That hardly changed the gap.", "At each structure's end our DFT code searched for a lower electronic state, with the net spin free. The atoms were held in that search, so it can miss a state that is lower only once they have moved. At a charge of +4 the state that counts is that search's, with two unpaired electrons, and lies 0.16 eV below the state with no net spin from which the search began, which is part of its gain on relaxing.", "With r²SCAN, VASP also relaxed the states that are stable or nearly so in a larger supercell, of 140 atoms whose images lie 12.2 Å apart, and corrected them likewise. That changed their energies by +0.07 eV at +2, +0.14 eV at +1, +0.04 eV at 0 and −0.01 eV at −1. HSE06 wasn't run in that cell, and its energies at those charges are given the same changes. A still larger cell might move a level by up to as much again, either way. Any other charge takes the change of the nearest one that was repeated.", "As the Fermi level rises through the gap, the defect's charge goes from +2 to +1, then 0, then −1. (+2/+1) lies 1.36 eV above the valence-band top and 1.85 eV below the conduction-band bottom. (+1/0) lies 1.92 eV above the valence-band top and 1.29 eV below the conduction-band bottom. (0/−1) lies 2.56 eV above the valence-band top and 0.65 eV below the conduction-band bottom.", "Counting from the valence-band top, the study from r²SCAN's energies, in the same gap, has (+2/+1) at 1.44 eV; (+1/0) at 2.03 eV; (0/−1) at 2.64 eV.", "At a charge of 0, with two unpaired electrons and 62% of the atoms' spin on one Ir, it has 4 N at 2.04 Å, where Ga had 4 N at 1.95 Å. At a charge of +1, with one unpaired electron and 57% of the atoms' spin on one Ir, it has 4 N at 1.97 to 2.00 Å, where Ga had 4 N at 1.95 Å. At a charge of −1, with three unpaired electrons and 64% of the atoms' spin on one Ir, it has 4 N at 2.09 to 2.14 Å, where Ga had 4 N at 1.95 Å. At a charge of +2, it has 4 N at 1.91 to 1.96 Å, where Ga had 4 N at 1.95 Å.", "The defect's own relaxation in HSE06 gained 0.41 eV at +4, 0.08 eV at +3, 0.04 eV at +2, 0.03 eV at +1, 0.02 eV at 0, 0.02 eV at −1, 0.03 eV at −2, 0.04 eV at −3 and 0.01 eV at −4.", "At a charge of +2 the defect can capture an electron from the conduction-band bottom, which frees 1.85 eV. The atoms then move, by 1.6 amu^½ Å in mass-weighted distance, and give 0.63 eV to phonons, so the emission peaks at 1.22 eV. Of that relaxation, 0.17 eV is the correction for the cell's size, mostly for the ions' polarisation beyond it. The motion and its forces are only those within the cell. By the forces that set off that motion, the phonons' mean energy is 80 meV, and so the Huang–Rhys factor is 7.9. That makes the band 0.53 eV wide at half its height in the cold, and 0.55 eV at 300 K. The two states' parabolas cross 0.59 eV up, which is the classical barrier to capture without light. Any error in HSE06's gap passes into these energies. Stiff modes rule the phonons' mean energy, so the Huang–Rhys factor is a lower bound. This isn't the light of a transition within Ir's own d or f shells, which wasn't calculated. This hybrid's light, as it's calculated here, wasn't checked against measurement.", "Where Ir has a partly filled d or f shell, its levels are less sure, since its starting structures and spins come from semilocal functionals, and a hybrid too can misplace such a shell.", "HSE06 often makes so wide a gap too narrow, by a few tenths of an eV or, in the widest, by over 2 eV, so levels may lie further from one edge or both than is given, and one just inside the true gap may be missed."], "on DD-RSH-CAM": ["Our DFT code then relaxed the perfect cell and eleven of the defect's structures in DD-RSH-CAM, on the same lattice. The perfect cell's atoms hardly moved. The valence-band top and the gap of 3.63 eV are DD-RSH-CAM's by our DFT code for the crystal's own cell, whose atoms were relaxed likewise, but on a k-mesh and with its symmetry kept. That hardly changed the gap. DD-RSH-CAM's share of exact exchange falls from 100% at short range to 18% at long range, which is the inverse of the crystal's electronic permittivity, and is half way between at 0.3 Å.", "At each structure's end our DFT code searched for a lower electronic state, with the net spin free. The atoms were held in that search, so it can miss a state that is lower only once they have moved. At a charge of +4 the state that counts is that search's, with two unpaired electrons, and lies 0.24 eV below the state with no net spin from which the search began, which is part of its gain on relaxing.", "With r²SCAN, VASP also relaxed the states that are stable or nearly so in a larger supercell, of 140 atoms whose images lie 12.2 Å apart, and corrected them likewise. That changed their energies by +0.07 eV at +2, +0.14 eV at +1, +0.04 eV at 0 and −0.01 eV at −1. DD-RSH-CAM wasn't run in that cell, and its energies at those charges are given the same changes. A still larger cell might move a level by up to as much again, either way. Any other charge takes the change of the nearest one that was repeated.", "As the Fermi level rises through the gap, the defect's charge goes from +2 to +1, then 0, then −1. (+2/+1) lies 1.68 eV above the valence-band top and 1.96 eV below the conduction-band bottom. (+1/0) lies 2.23 eV above the valence-band top and 1.40 eV below the conduction-band bottom. (0/−1) lies 2.80 eV above the valence-band top and 0.83 eV below the conduction-band bottom.", "Counting from the valence-band top, the study from r²SCAN's energies, in HSE06's gap of 3.2 eV, has (+2/+1) at 1.44 eV; (+1/0) at 2.03 eV; (0/−1) at 2.64 eV. That puts (+2/+1) 1.77 eV, (+1/0) 1.19 eV and (0/−1) 0.57 eV below HSE06's conduction-band bottom.", "At a charge of 0, with two unpaired electrons and 64% of the atoms' spin on one Ir, it has 4 N at 2.04 Å, where Ga had 4 N at 1.95 Å. At a charge of +1, with one unpaired electron and 60% of the atoms' spin on one Ir, it has 4 N at 1.97 to 1.99 Å, where Ga had 4 N at 1.95 Å. At a charge of −1, with three unpaired electrons and 67% of the atoms' spin on one Ir, it has 4 N at 2.11 to 2.14 Å, where Ga had 4 N at 1.95 Å. At a charge of +2, it has 4 N at 1.91 to 1.96 Å, where Ga had 4 N at 1.95 Å.", "The defect's own relaxation in DD-RSH-CAM gained 0.57 eV at +4, 0.11 eV at +3, 0.06 eV at +2, 0.04 eV at +1, 0.02 eV at 0, 0.02 eV at −1, 0.04 eV at −2, 0.05 eV at −3 and 0.02 eV at −4.", "At a charge of +2 the defect can capture an electron from the conduction-band bottom, which frees 1.96 eV. The atoms then move, by 1.6 amu^½ Å in mass-weighted distance, and give 0.66 eV to phonons, so the emission peaks at 1.29 eV. Of that relaxation, 0.18 eV is the correction for the cell's size, mostly for the ions' polarisation beyond it. The motion and its forces are only those within the cell. By the forces that set off that motion, the phonons' mean energy is 81 meV, and so the Huang–Rhys factor is 8.2. That makes the band 0.54 eV wide at half its height in the cold, and 0.57 eV at 300 K. The two states' parabolas cross 0.63 eV up, which is the classical barrier to capture without light. Any error in DD-RSH-CAM's gap passes into these energies. Stiff modes rule the phonons' mean energy, so the Huang–Rhys factor is a lower bound. This isn't the light of a transition within Ir's own d or f shells, which wasn't calculated. This hybrid's light, as it's calculated here, wasn't checked against measurement.", "Where Ir has a partly filled d or f shell, its levels are less sure, since its starting structures and spins come from semilocal functionals, and a hybrid too can misplace such a shell."]}, "run_times": ["HSE06 single point, with a search for lower states, in our DFT code (72 atoms): 183 s on 8 vCPUs (AMD EPYC).", "HSE06 relaxation, with a search for lower states, in our DFT code, 2 runs (72 atoms): 93 to 3,653 s each on 8 vCPUs (AMD EPYC, Intel Xeon).", "HSE06 band edges of the host in our DFT code (4 atoms): 6 s on 16 vCPUs (AMD EPYC).", "HSE06 relaxation of the host's own cell in our DFT code (4 atoms): 14 s on 8 vCPUs (Intel Xeon).", "HSE06 band edges of the host in our DFT code (4 atoms): 13 s on 8 vCPUs (AMD EPYC).", "HSE06 relaxation, with a search for lower states, in our DFT code, 11 runs (72 atoms): 13 to 48 s each on one H200.", "DD-RSH-CAM single point, with a search for lower states, in our DFT code (72 atoms): 326 s on 8 vCPUs (AMD EPYC).", "DD-RSH-CAM relaxation, with a search for lower states, in our DFT code, 2 runs (72 atoms): 157 to 2,667 s each on 8 vCPUs (AMD EPYC).", "DD-RSH-CAM band edges of the host in our DFT code (4 atoms): 7 s on 16 vCPUs (AMD EPYC).", "DD-RSH-CAM relaxation of the host's own cell in our DFT code (4 atoms): 15 s on 8 vCPUs (AMD EPYC).", "DD-RSH-CAM band edges of the host in our DFT code (4 atoms): 21 s on 8 vCPUs (Intel Xeon).", "DD-RSH-CAM relaxation, with a search for lower states, in our DFT code, 11 runs (72 atoms): 29 to 56 s each on one H200.", "HSE06 single point, with a search for lower states, in our DFT code (72 atoms): 27 s on one H200.", "DD-RSH-CAM single point, with a search for lower states, in our DFT code (72 atoms): 35 s on one H200.", "HSE06 single point of a reference in our DFT code, 2 runs (1 to 4 atoms): 38 to 52 s each on 8 vCPUs (AMD EPYC).", "r²SCAN single point, with a search for lower states, in our DFT code, 5 runs (72 atoms): 70 to 96 s each on 8 vCPUs (AMD EPYC, Intel Xeon).", "r²SCAN single point of a reference in our DFT code, 2 runs (1 to 4 atoms): 5 s each on 8 vCPUs (AMD EPYC).", "G₀W₀ of the host in our DFT code (4 atoms): 25 s on 16 vCPUs (Intel Xeon).", "G₀W₀ of a doped supercell in our DFT code (72 atoms): 46 s on 16 vCPUs (AMD EPYC)."]}